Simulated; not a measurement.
{"formula": "SrTeO3", "space_group": "P2_1/c", "property": "surface energy and band edges", "of": {"face": "(0 0 1)", "termination": "O, with Sr at 0.35 Å beneath it as cut"}, "method": {"name": "r²SCAN on a slab, with HSE06 for the band edges that are marked so", "program": "dft", "known_error": "In our tests on ten faces, ionisation energies were on average 0.4 eV off in HSE06 and 0.8 in r²SCAN, and up to 1.1 and 1.7 too low (MgO), and seven faces' affinities 0.3 and 0.4 eV off on average, and up to 0.9 and 1.2; the surface energy is untested."}, "notes": ["The band edges are the crystal's own, and leave out the face's states in the gap.", "The cut breaks 8.1 Sr–O (2.57 to 2.81 Å), 4.1 Sr–Te (3.47 Å) and 4.1 Te–O (1.87 Å) bonds per nm², for the two new faces together.", "The slab is bare and stoichiometric. A learned potential (PET-OMat) chose its cut and starting positions, from which r²SCAN relaxed it, with its middle held. A reconstruction may have been missed.", "The values leave out spin–orbit coupling.", "The remaining notes are on the crystal's structure and ground state.", "The gap in r²SCAN is typically 20 to 30% too narrow, by our tests."], "caution": "Some of these results are doubtful; see the notes after them.", "values": {"surface_energy_J_per_m2": 0.47, "ionisation_energy_eV": 5.34, "electron_affinity_eV": 1.21, "ionisation_energy_hse06_eV": 5.88, "electron_affinity_hse06_eV": 0.88, "gap_at_face_eV": 4.02, "empty_surface_states_below_conduction_bottom_eV": 0.11, "tensile_surface_stress_averaged_over_directions_N_per_m": 0.0, "outer_atoms_move_out_from_slab_middle_A": {"O": 0.19}}, "structure": {"cell": {"a": 6.796, "b": 7.238, "c": 8.716, "beta": 126.73}, "sites": [["Sr", "4e", 0.139, 0.1286, 0.3695], ["Te", "4e", 0.372, 0.6689, 0.6048], ["O", "4e", 0.0881, 0.6839, 0.9799], ["O", "4e", 0.2221, 0.0297, 0.9368], ["O", "4e", 0.394, 0.5899, 0.8189]], "relaxed_in": "r²SCAN", "starting_structure": "a calculated one from the Materials Project", "slab": {"atoms": 60, "thickness_A": 21.0, "surface_cell": {"a": 6.8, "b": 7.24, "gamma": 90.0}}}, "ground_state": {"method": "r²SCAN", "program": "dft", "energy_above_hull_meV_per_atom": 0, "magnetic_order": "none"}, "notes_on_the_results": {"notes": ["Relaxing forms new Te–O bonds of 1.85 Å in place of severed ones.", "It moves O atoms by up to 2.7 Å, so the values are of a face that has rearranged, and may no longer end as it was cut.", "The lowest of the face's empty states lies only 1.32 eV under the vacuum level, and so may reach well outside the face."]}, "run_times": {"this_property": ["The learned potential PET-OMat, first guess at the structure, which DFT may not use (20 atoms): 11 s on 4 vCPUs (AMD EPYC).", "The learned potential PET-OMat, screening and relaxations of candidate slabs, 3 runs (at most 128 atoms): from 1.9 min (1 face) to 7.5 min (14 faces) on 16 vCPUs (AMD EPYC), summing to 12 min.", "r²SCAN relaxation in a fixed cell, 6 runs (cell with vacuum): from 19 s (40 atoms, 6 k-points, 5 steps) to 40 s (60 atoms, 9 k-points, 7 steps) on 16 vCPUs (AMD EPYC), summing to 3.3 min.", "r²SCAN single point, 6 runs (9 k-points, cell with vacuum): from 15 s (40 atoms) to 28 s (60 atoms) on 16 vCPUs (AMD EPYC), summing to 2.0 min.", "r²SCAN single point, 6 runs: from 13 s (20 atoms, 36 k-points) to 34 s (40 atoms, 4 k-points, cell with vacuum) on 4 vCPUs (AMD EPYC), summing to 2.2 min.", "r²SCAN single point with band energies, 3 runs (60 atoms, 9 k-points, cell with vacuum): from 42 s to 66 s (both of those: bands at 16 k-points) on 16 vCPUs (AMD EPYC), summing to 2.6 min.", "r²SCAN single point with band energies, 2 runs (20 atoms, bands at 1 k-point): 10 s (20 k-points) and 11 s (3×3×3 k-mesh) on 4 vCPUs (AMD EPYC).", "HSE06 single point with band energies (20 atoms, 20 k-points, bands at 4 k-points): 20 s on 16 vCPUs (AMD EPYC).", "HSE06 single point, 3 runs (40 atoms, 4 k-points, cell with vacuum): 31 to 74 s each on 16 vCPUs (AMD EPYC), summing to 2.5 min.", "Together these used 6.2 vCPU-hours.", "These runs were for 3 cuts of its faces together."]}}